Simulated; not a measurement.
{"material": "AlN with B on 4.17% of the cation sites, as a (0001) film at +1% biaxial strain", "series": ["AlN with 2 B on cation sites, in a cell of 48 formula units, as a film: the strain changes", "AlN with n B on cation sites, in a cell of 48 formula units, as a film at +1% strain: the number n changes"], "method": "Plane-wave PAW DFT in our DFT code, with static nuclei, in a neutral periodic cell of 48 formula units, Al46B2N48. Structures were searched with the learned potential PET-MAD, which also proposed the steps, and relaxed on r²SCAN+rVV10's forces at the k-point (¼, ¼, ¼). Values in r²SCAN, PBEsol and LDA are each relaxed again in that functional, on its own lattice, and HSE06's are single points on the r²SCAN+rVV10 structures. Energies, gaps and charges are taken on four k-points that include Γ, after a search for lower electronic states, which also tries spin in the main method, and in the others if the gap is narrow. A gap is between the last filled and the first empty level there, a defect's included. The smooth cutoff is centred at 570 eV, or 510 eV in HSE06. The film is a bulk cell with no surfaces, whose plane is held at this strain from the same composition's stress-free wurtzite phase (positive is tensile). Its height is free. The cations are in one fixed quasi-random arrangement. Coordinations are Hoppe's effective ones, with their weighted bond lengths. The dopants' and vacancies' sites aren't searched again in the reversed state, so it can differ in energy. Uniform reversal is a climbing elastic band on which the columns of atoms along c are held in step. The atoms are otherwise free. A barrier is its top over the starting state. That top wasn't tested for a second unstable direction, so a lower way may lie beside it. The polarisation is half the charge that a reversal moves along c, by Berry phases. Those phases, and the images' and the reversed state's energies, are at (¼, ¼, ¼). The steepest slope is the field along c at which the band's own path would run downhill throughout. Nothing is relaxed in a field, so it only estimates the intrinsic coercive field. Real films switch by nuclei and moving walls, at lower fields. The free path holds no atoms, and its barrier depends on the cell's size. It was searched with PET-MAD, on which its way between the saddles rests. The other methods have only the saddle that is highest in the main one.", "known_errors": ["The checks against measurements give mean differences, for r²SCAN+rVV10 unless another method is named. Our marks were set beforehand. A value's is in brackets, and changes between compositions or stresses have to be within 50% of their size, with 80% going the right way.", "The polarisation, against the remanent one of AlScN, AlBN, AlYN, AlGdN, GaScN and ZnMgO films: 7% off on 15 values (mark 10%); the changes are 37% off; 6 of 6 go the right way. This met our marks.", "The steepest slope of a uniform reversal's energy against its polarisation, in stress-free cells, against alloy films' coercive fields: 4.0 times as large on 9 values (mark 50%). This missed our marks. In clamped AlScN it's 6 times. Films switch by nuclei and moving walls.", "That slope's relative changes, against those of coercive fields: the changes are 39% off; 12 of 14 go the right way. This met our marks.", "Barriers have no measured values. Other dopants weren't checked, nor the effects of vacancies.", "VASP's r²SCAN+rVV10 differs by 1% on 6 barriers (of 228 meV per formula unit on average).", "In undoped crystals, on 24 barriers (of 409 meV per formula unit on average), the differences from the RPA are 3% for r²SCAN+rVV10, 4% for r²SCAN, 8% for PBEsol, 4% for LDA and 2% for HSE06.", "The free path is searched twice, the second time harder, and the lower sound one is kept. ", "Our DFT code warns that the Berry phases' mesh is coarse, but 2×2×4 k-points changed 7 polarisations by 0.2% at most.", "Another quasi-random arrangement of the dopants changed 12 uniform barriers by 4% on average, and 19 meV per formula unit at most."], "starting_state": {"r²SCAN+rVV10": {"a_A": 3.113, "c_A": 4.911, "c_over_a": 1.578, "mean_u": 0.3841, "least_and_most_buckling_of_a_column_A": [0.54, 0.7], "volume_per_cation_site_A3": 20.61, "by_element": {"Al": {"coordination": 4.0, "bond_A": 1.895, "bader_charge_e": 2.5}, "B": {"coordination": 4.0, "bond_A": 1.673, "bader_charge_e": 2.18}, "N": {"coordination": 3.9, "bond_A": 1.879, "bader_charge_e": -2.48}}, "mean_stress_in_the_plane_GPa": 4.7}, "gap_eV": {"r²SCAN+rVV10": 4.71, "HSE06": 5.46}}, "uniform_reversal": {"by the layered hexagonal structure": {"motion": "Each buckled layer flattens, and buckles the other way.", "barrier_meV_per_formula_unit": {"r²SCAN+rVV10": 358.2, "r²SCAN": 362.4, "PBEsol": 327.2, "LDA": 334.0, "HSE06": 355.1}, "polarisation_uC_per_cm2": {"r²SCAN+rVV10": 132.5, "r²SCAN": 132.2, "PBEsol": 131.1, "LDA": 133.1}, "steepest_slope_as_a_field_there_and_back_MV_per_cm": {"r²SCAN+rVV10": [34.3, 34.3], "r²SCAN": [34.5, 34.4], "PBEsol": [31.2, 31.2], "LDA": [32.6, 32.5]}, "reversed_state's_energy_meV_per_formula_unit": {"r²SCAN+rVV10": 0.0, "r²SCAN": 0.0, "PBEsol": 0.0, "LDA": 0.0}, "r²SCAN+rVV10": {"anions'_mean_travel_against_the_cations_A": 1.139, "effective_charge_of_an_anion_over_that_travel_e": -2.99, "images": {"charge_switched_uC_per_cm2": [0.0, 8.3, 20.3, 37.2, 61.7, 94.0, 132.5, 170.8, 203.3, 227.8, 244.6, 256.6, 264.9], "energy_meV_per_formula_unit": [0.0, 19.8, 70.9, 144.1, 237.2, 322.5, 358.5, 322.7, 236.5, 143.6, 70.5, 19.8, 0.0], "largest_force_left_eV_per_A": 0.03}}, "top": {"r²SCAN+rVV10": {"a_A": 3.113, "c_A": 4.419, "c_over_a": 1.42, "mean_u": 0.5, "least_and_most_buckling_of_a_column_A": [0.0, 0.0], "volume_per_cation_site_A3": 18.55, "by_element": {"Al": {"coordination": 3.7, "bond_A": 1.842, "bader_charge_e": 2.53}, "B": {"coordination": 3.0, "bond_A": 1.512, "bader_charge_e": 2.3}, "N": {"coordination": 3.4, "bond_A": 1.808, "bader_charge_e": -2.52}}, "mean_stress_in_the_plane_GPa": -23.6}, "gap_eV": {"r²SCAN+rVV10": 4.02, "HSE06": 4.72}}}}, "lowest_free_path_found": {"search": "PET-MAD relaxed 10 paths, towards 1 reversed state. The one that was kept, by its r²SCAN+rVV10 top, began as the route by the layered hexagonal structure, taken by single columns. It has 23 high summits in PET-MAD, of which r²SCAN+rVV10 refined 1.", "barrier_meV_per_formula_unit": {"r²SCAN+rVV10": 83.4, "r²SCAN": 80.2, "PBEsol": 80.7, "LDA": 83.9, "HSE06": 80.5}, "r²SCAN+rVV10": {"barrier_eV_per_cell": 4.0, "barrier_over_the_lowest_uniform_one": 0.23, "columns_at_the_top": {"under a fifth of the way": 10, "on their way": 1, "over four fifths of the way": 13}}, "top": {"r²SCAN+rVV10": {"a_A": 3.113, "c_A": 4.973, "c_over_a": 1.598, "mean_u": 0.5151, "least_and_most_buckling_of_a_column_A": [-0.73, 0.72], "volume_per_cation_site_A3": 20.87, "by_element": {"Al": {"coordination": 3.9, "bond_A": 1.888, "bader_charge_e": 2.5}, "B": {"coordination": 4.0, "bond_A": 1.657, "bader_charge_e": 2.21}, "N": {"coordination": 3.8, "bond_A": 1.87, "bader_charge_e": -2.49}}, "mean_stress_in_the_plane_GPa": 3.0}, "gap_eV": {"r²SCAN+rVV10": 4.36, "HSE06": 5.08}}}, "changes": {"from": "AlN with B on 4.17% of the cation sites, as a (0001) film at 0% biaxial strain", "the barrier to uniform reversal by the layered hexagonal structure, in meV per formula unit": {"r²SCAN+rVV10": -68.1, "r²SCAN": -66.4, "PBEsol": -66.6, "LDA": -69.9, "HSE06": -67.0, "methods_agree_on_the_sign": "yes"}, "the barrier on the lowest free path found, in meV per formula unit": {"r²SCAN+rVV10": -4.3, "r²SCAN": -3.9, "PBEsol": -4.6, "LDA": -4.8, "HSE06": -4.1, "methods_agree_on_the_sign": "yes"}, "the polarisation that reverses by the layered hexagonal structure, in μC/cm²": {"r²SCAN+rVV10": -4.6, "r²SCAN": -4.6, "PBEsol": -4.8, "LDA": -5.1, "methods_agree_on_the_sign": "yes"}}, "r²SCAN+rVV10_structure_at_the_top_by_the_layered_hexagonal_structure": {"cell_A": [[9.34, 0.0, 0.0], [0.0, 10.785, 0.0], [0.0, 0.0, 8.839]], "fractional_positions": {"Al": "0.9971 0.9992 0.9740; 0.1654 0.2494 0.9740; 0.9970 0.1654 0.2265; 0.1673 0.4134 0.2245; 0.0067 0.9984 0.4680; 0.1721 0.2404 0.4683; 0.9997 0.1662 0.7154; 0.1672 0.4150 0.7175; 0.0003 0.5005 0.9766; 0.1662 0.7490 0.9780; 0.9933 0.6682 0.2240; 0.1704 0.9191 0.2120; 0.0030 0.5012 0.4655; 0.1723 0.7578 0.4640; 0.0028 0.6675 0.7180; 0.1695 0.9181 0.7301; 0.3346 0.9987 0.9723; 0.5016 0.2519 0.9743; 0.3364 0.1611 0.2113; 0.5050 0.4233 0.2242; 0.4950 0.2433 0.4678; 0.3333 0.1632 0.7315; 0.4984 0.4148 0.7177; 0.3333 0.4997 0.9768; 0.5033 0.7469 0.9609; 0.3420 0.6674 0.2241; 0.5026 0.9101 0.2103; 0.3335 0.4995 0.4655; 0.4974 0.7565 0.4818; 0.3312 0.6665 0.7182; 0.4967 0.9197 0.7311; 0.6688 0.0001 0.9738; 0.8328 0.2516 0.9745; 0.6665 0.1671 0.2265; 0.8280 0.4262 0.2237; 0.6580 0.9992 0.4680; 0.8327 0.2532 0.4675; 0.6667 0.1669 0.7153; 0.8346 0.4173 0.7181; 0.6667 0.5034 0.9606; 0.8305 0.7485 0.9620; 0.8277 0.9088 0.2280; 0.6636 0.5055 0.4807; 0.8296 0.7476 0.4800; 0.6654 0.6680 0.7197; 0.8338 0.9176 0.7140", "B": "0.3340 0.9990 0.4700; 0.6660 0.6677 0.2221", "N": "0.9975 0.9952 0.2272; 0.1685 0.2453 0.2251; 0.9982 0.1664 0.4681; 0.1688 0.4110 0.4699; 0.0013 0.9993 0.7148; 0.1680 0.2478 0.7172; 0.9986 0.1657 0.9738; 0.1661 0.4158 0.9721; 0.0018 0.5002 0.2239; 0.1678 0.7511 0.2247; 0.0025 0.6714 0.4648; 0.1928 0.9303 0.4697; 0.0014 0.5009 0.7182; 0.1672 0.7517 0.7173; 0.9987 0.6673 0.9772; 0.1620 0.9151 0.9723; 0.3382 0.9956 0.1930; 0.5000 0.2530 0.2250; 0.3347 0.1390 0.4691; 0.5000 0.4137 0.4670; 0.3330 0.0001 0.7495; 0.4979 0.2485 0.7170; 0.3343 0.1703 0.9737; 0.5021 0.4181 0.9750; 0.3329 0.4998 0.2216; 0.5261 0.7386 0.2233; 0.3348 0.6670 0.4654; 0.4739 0.9280 0.4687; 0.3332 0.5002 0.7207; 0.4942 0.7538 0.7194; 0.3344 0.6674 0.9768; 0.5058 0.9128 0.9727; 0.6652 0.9997 0.2266; 0.8312 0.2556 0.2221; 0.6671 0.1669 0.4704; 0.8315 0.4214 0.4669; 0.6656 0.9992 0.7152; 0.8339 0.2508 0.7199; 0.6668 0.1665 0.9714; 0.8321 0.4189 0.9749; 0.6653 0.5276 0.2229; 0.8072 0.7363 0.2223; 0.6618 0.6710 0.4991; 0.8322 0.9155 0.4674; 0.6657 0.4963 0.7184; 0.8379 0.7515 0.7197; 0.6670 0.6665 0.9425; 0.8328 0.9149 0.9747"}}, "run_times": ["one route's r²SCAN+rVV10 relaxations and elastic bands in our DFT code, with starts and steps from PET-MAD (96 atoms): 486 s on 8 vCPUs (AMD EPYC).", "a search for paths with PET-MAD, and its r²SCAN+rVV10 saddles in our DFT code, 2 runs (96 atoms): 2,560 to 5,752 s each on 16 vCPUs (AMD EPYC).", "r²SCAN+rVV10 single points in our DFT code, with a search for lower electronic states and Bader charges (96 atoms): 120 s on 16 vCPUs (AMD EPYC).", "the phases, bands and saddle relaxed again in r²SCAN, in our DFT code, with steps from PET-MAD (96 atoms): 338 s on 8 vCPUs (AMD EPYC).", "r²SCAN single points in our DFT code, with a search for lower electronic states (96 atoms): 47 s on 16 vCPUs (AMD EPYC).", "the phases, bands and saddle relaxed again in PBEsol, in our DFT code, with steps from PET-MAD (96 atoms): 272 s on 8 vCPUs (AMD EPYC).", "PBEsol single points in our DFT code, with a search for lower electronic states (96 atoms): 24 s on 16 vCPUs (AMD EPYC).", "the phases, bands and saddle relaxed again in LDA, in our DFT code, with steps from PET-MAD (96 atoms): 326 s on 8 vCPUs (AMD EPYC).", "LDA single points in our DFT code, with a search for lower electronic states (96 atoms): 20 s on 16 vCPUs (AMD EPYC).", "HSE06 single points in our DFT code, with a search for lower electronic states (96 atoms): 26 s on one H200.", "r²SCAN+rVV10 single points in our DFT code, with a search for lower electronic states and Berry phases (96 atoms): 87 s on 16 vCPUs (AMD EPYC).", "r²SCAN single points in our DFT code, with a search for lower electronic states and Berry phases (96 atoms): 81 s on 16 vCPUs (AMD EPYC).", "PBEsol single points in our DFT code, with a search for lower electronic states and Berry phases (96 atoms): 56 s on 16 vCPUs (AMD EPYC).", "LDA single points in our DFT code, with a search for lower electronic states and Berry phases (96 atoms): 52 s on 16 vCPUs (AMD EPYC)."]}